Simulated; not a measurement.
{"formula": "Ca12Zn5In", "space_group": "Immm", "property": "surface energy and work function", "of": {"face": "(1 0 0)", "termination": "2 Ca, with 2 Ca at 0.22 Å and Ca4Zn5In at 2.19 Å beneath it as cut"}, "method": {"name": "r²SCAN on a slab", "program": "dft"}, "notes": ["The cut breaks 21.3 Ca–Ca (3.71 to 3.85 Å), 7.1 Ca–Zn (3.26 to 3.35 Å) and 3.6 Ca–In (3.51 Å) bonds per nm², for the two new faces together.", "The slab is bare and stoichiometric. A learned potential (PET-OMat) chose its cut and starting positions, from which r²SCAN relaxed it.", "The remaining notes are on the crystal's structure and ground state.", "r²SCAN can give a metal moments that are too large, or that the real one lacks, and can choose the wrong order."], "caution": "Some of these results are doubtful; see the notes after them.", "structure": {"cell": {"a": 9.938, "b": 10.338, "c": 10.879}, "sites": [["Ca", "8l", 0, 0.1891, 0.2424], ["Ca", "8m", 0.3018, 0, 0.3327], ["Ca", "8n", 0.2792, 0.1808, 0], ["Zn", "2a", 0, 0, 0], ["Zn", "4g", 0, 0.3471, 0], ["Zn", "4j", 0.5, 0, 0.1178], ["In", "2c", 0.5, 0.5, 0]], "relaxed_in": "r²SCAN", "starting_structure": "a calculated one from the Alexandria database", "slab": {"atoms": 54, "thickness_A": 14.9, "surface_cell": {"a": 10.34, "b": 10.88, "gamma": 90.0}}}, "values": {"surface_energy_J_per_m2": null, "work_function_eV": null}, "ground_state": {"method": "r²SCAN", "program": "dft", "energy_above_hull_meV_per_atom": 14, "magnetic_order": "ferromagnetic", "kind_of_order_is_decided_in_this_method": false}, "notes_on_the_results": {"notes": ["More than 3.5 Å below the face, neighbouring atoms move 0.5 Å against each other as the slab relaxes, so it may no longer be a piece of this crystal. So its figures are unreliable, and none is given as a value.", "The remaining notes are on the crystal's structure and ground state.", "The magnetic order is undecided, since no order with opposed spins was tried."], "on_the_method": {"known_error": "None applies, since it gives no value."}}, "run_times": {"this_property": ["The learned potential PET-OMat, first guess at the structure, which DFT may not use (18 atoms): 9 s on 4 vCPUs (AMD EPYC).", "The learned potential PET-OMat, screening and relaxations of candidate slabs, 3 runs (at most 96 atoms): from 83 s (1 face) to 3.5 min (13 faces) on 16 vCPUs, summing to 7.0 min.", "r²SCAN relaxation in a fixed cell, 7 runs (spin-polarised, cell with vacuum): from 4.2 min (54 atoms, 16 k-points, 5 steps) to 28 min (72 atoms, 15 k-points, 7 steps) on 16 vCPUs, summing to 1.7 h.", "r²SCAN single point, 11 runs (spin-polarised): from 3.3 min (18 atoms, 441 k-points) to 47 min (72 atoms, 28 k-points, cell with vacuum) on 16 vCPUs, summing to 2.4 h.", "Together these used 67 vCPU-hours.", "These runs were for 6 cuts of its faces together."]}}